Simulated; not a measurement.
{"formula": "NbRhIrZn", "space_group": "F-43m", "property": "orbital make-up of the electronic states", "method": {"name": "r²SCAN, with Löwdin's projections of the states", "program": "our DFT code", "known_error": "In our tests on 61 crystals, our DFT code and VASP agreed within 0.05 eV on a centre and 1 point on a share nine times in ten, but another choice of orbitals often changes a share by 10 to 60% of itself, and typically moves a centre by 0.1 eV, or by 0.3 for an early metal's d and 0.7 for a metal's p."}, "notes": ["Our DFT code projects the states on free atoms' orbitals, made orthogonal by Löwdin's method, and our own script averages over energy, so counts and shares are approximate.", "A shell's centre is the mean energy of the middle 80% of its filled states, over all its element's atoms, and its marks are the means around their 10% and 90% points. Its count includes its share of the bonds, so a formally empty shell has one too.", "In our tests against measurement (in arXiv:1505.05245 and arXiv:2007.11150), r²SCAN put the d states of Zn and Cd 1.6 to 3.2 eV too high.", "Energies are from the Fermi level, and states are counted down to −12 eV, or −17 for Nb 4d and Zn 3d. A shell may have gaps between its marks, so its centre is a mean and needn't be a level. Weight in a distant band can pull a mark far out, and the centre too.", "Densities of states are of both spins, and are converged to about 5%, except beside narrow peaks and in dips. Those at the Fermi level are averaged over about 0.1 eV, so beside a steep edge they take in its tail.", "The rest of the states lies in shells that aren't named, such as most elements' outer s, or in no orbital, as between the atoms. Most metals' empty p shells aren't projected on, so their neighbours' counts and shares take in part of that weight.", "These states are calculated without spin–orbit coupling, which would split Ir 5d.", "The remaining notes are on the crystal's structure and ground state.", "The magnetic orders were compared without spin–orbit coupling, which is strong on Rh, and can change which is lowest."], "caution": "The crystal's structure or ground state is in some doubt; see the notes after the results.", "structure": {"cell": {"a": 6.195}, "sites": [["Nb", "4a", 0, 0, 0], ["Rh", "4c", 0.25, 0.25, 0.25], ["Ir", "4d", 0.75, 0.75, 0.75], ["Zn", "4b", 0.5, 0.5, 0.5]], "relaxed_in": "r²SCAN", "starting_structure": "a calculated one from the Alexandria database"}, "values": {"filled_shells": {"Nb 4d": {"electrons_per_atom": 4.2, "centre_eV": -3.89, "lower_mark_eV": -6.5, "upper_mark_eV": -1.2}, "Rh 4d": {"electrons_per_atom": 8.4, "centre_eV": -3.39, "lower_mark_eV": -5.6, "upper_mark_eV": -1.6}, "Ir 5d": {"electrons_per_atom": 8.1, "centre_eV": -3.68, "lower_mark_eV": -5.9, "upper_mark_eV": -1.8}, "Zn 3d": {"electrons_per_atom": 10.0, "centre_eV": -7.71, "lower_mark_eV": -7.9, "upper_mark_eV": -6.8}}, "states_at_the_fermi_level_per_eV_per_atom": 0.62, "mean_states_per_eV_per_atom_in_ranges_from_the_fermi_level": {"−1.5 to 0 eV": 0.29, "−0.3 to 0 eV": 0.47, "0 to 0.3 eV": 0.84, "0 to 1.5 eV": 0.91}, "shares_at_the_fermi_level_percent": {"Rh 4d": 35, "Nb 4d": 31, "Ir 5d": 23, "the rest": 11}, "states_at_the_fermi_level_per_eV_per_atom_of_its_element": {"Nb 4d": 0.77, "Rh 4d": 0.87, "Ir 5d": 0.58, "Zn 3d": 0.007}}, "ground_state": {"method": "r²SCAN", "program": "our DFT code", "energy_above_hull_meV_per_atom": 72, "magnetic_order": "ferromagnetic"}, "repeats": [{"of": "the analysis of the shells", "report": ["Our own script projected VASP's r²SCAN states of our DFT code's structure on free atoms' orbitals, made orthogonal by Löwdin's method, so counts and shares are approximate.", "Filled states per atom, of the shells that this analysis covers, with their centre, and in brackets their mean energies around the 10% and the 90% mark: Nb 4d, 4.2 electrons at −3.89 eV (−6.44 to −1.20); Rh 4d, 8.4 electrons at −3.39 eV (−5.57 to −1.61); Ir 5d, 8.1 electrons at −3.68 eV (−5.84 to −1.82); Zn 3d, 10.0 electrons at −7.72 eV (−7.91 to −6.87).", "Energies are from the Fermi level, and states are counted down to −12 eV, or −17 for Nb 4d and Zn 3d. A shell may have gaps between its marks, and a little weight in a distant band can pull either one far out."]}, {"of": "the analysis of the Fermi level", "report": ["Our own script projected VASP's r²SCAN states of our DFT code's structure on free atoms' orbitals, made orthogonal by Löwdin's method, so counts and shares are approximate.", "States at the Fermi level, per eV and per atom of each element: Nb 4d 0.745, Rh 4d 0.823, Ir 5d 0.553 and Zn 3d 0.006. So the states there are 31% Nb 4d, 35% Rh 4d, 23% Ir 5d and 11% in other orbitals.", "All the states, of both spins, per eV and atom: 0.595 at the Fermi level. Below it they average 0.451 over 0.3 eV and 0.292 over 1.5 eV, and above it 0.841 and 0.909.", "Within 1.5 eV of the Fermi level, and averaged over about 0.1 eV, that density is highest (1.19) at the upper end of that range. It is lowest (0.10) at −0.80 eV."]}], "notes_on_the_results": {"notes": ["Within 1.5 eV of the Fermi level the density of states, per eV and atom and averaged over about 0.1 eV, is highest (1.18) at the upper end of that range. Within 1.5 eV of the Fermi level it is lowest (0.100) at −0.80 eV.", "The remaining notes are on the crystal's structure and ground state.", "DFT often gives a metal weak moments that the real one lacks, so this one's may not be real."]}, "run_times": {"this_property": ["Our DFT code, r²SCAN single point with density of states (4 atoms, 10×10×10 k-mesh, 18×18×18 k-mesh for the density of states, spin-polarised): 58 s on 4 vCPUs (Intel Xeon)."]}}